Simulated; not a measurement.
{"formula": "KIO4", "space_group": "I4_1/a", "property": "the electronic and static permittivities, Born charges and optical vibrations at Γ", "method": {"name": "the dielectric response, starting from the crystal as relaxed in HSE06+D3", "program": "our DFT code", "run_in": "HSE06+D3", "as_run": ["Our DFT code calculated the response to a field and the vibrations at Γ by perturbation theory in HSE06+D3, for the relaxed crystal. The force constants come from a coarser k-mesh than usual, and are corrected by the change that r²SCAN shows between the two."], "by_quantity": ["birefringence: HSE06+D3, of the electrons alone, at long wavelengths; in size", "refractive index: HSE06+D3, of the electrons alone, at long wavelengths"], "in_general": "Perturbation theory gives the electronic permittivity and, except in most magnets, the Born charges. Where it can't take the ground state's functional, another stands in. Harmonic vibrations give the ions' part. Against measurements, r²SCAN's electronic permittivity was typically 5% off (HSE06's 2%), at worst 31% high or 66% low, and the top frequency 3%. Across 120 crystals, r²SCAN's static permittivity was typically 4% off below 20, and 21% above. Our DFT code gives the electrons' response and force constants. A repeat uses VASP. Our own scripts take slopes where runs give only forces or Berry phases, impose symmetry and sum rules, find the modes, and apply Gonze and Lee's formulas."}, "notes": ["Our DFT code calculated the response to a field and the vibrations at Γ by perturbation theory in HSE06+D3, for the relaxed crystal. The force constants come from a coarser k-mesh than usual, and are corrected by the change that r²SCAN shows between the two."], "structure": {"origin_choice": 2, "cell": {"a": 5.696, "c": 12.367}, "sites": [["K", "4a", 0, 0.25, 0.125], ["I", "4b", 0, 0.25, 0.625], ["O", "16f", 0.1334, 0.0309, 0.7046]], "relaxed_in": "HSE06+D3", "starting_structure": "a calculated one from the Materials Project"}, "values": {"electronic_permittivity": 2.56, "static_permittivity": 5.6, "refractive_index": 1.6, "birefringence": 0.025, "lowest_optical_vibration_at_Γ_in_cm⁻¹": 72, "highest_vibration_at_Γ_without_the_longitudinal_shift_in_cm⁻¹": 891, "highest_vibration_at_Γ_with_the_longitudinal_shift_in_cm⁻¹": 916}, "notes_on_the_results": {"notes": ["Electronic permittivity ε∞, with the ions held: 2.53 in the plane of a and b and 2.61 along c, with a mean of 2.56. Well below the gap and above the vibrations, the mean gives a refractive index of 1.600, and the birefringence is 0.025, with the higher index for a field along c.", "Born charges in e, as means over directions: K +1.31, I +3.45, O −1.19 (principal values −1.63, −1.01 and −0.93).", "Static permittivity, with the ions free and the cell held: 5.76 in the plane of a and b and 5.22 along c, with a mean of 5.58. Of the 3.02 that the ions add to the mean, 1.05 comes from the vibration at 103 cm⁻¹ (kinetic energy 82% O and 17% K), 0.56 from that at 146 cm⁻¹ (66% K, 24% O and 10% I) and 0.42 from that at 314 cm⁻¹ (81% O and 18% I). The polar vibrations' mean frequency, weighted by what each adds and taken over inverse squares, is 140 cm⁻¹.", "Optical vibrations at Γ, without the longitudinal shift, run from 72 to 891 cm⁻¹, and number 33. The lowest one's kinetic energy is 65% I, 22% O and 13% K, and the highest one's 84% O and 16% I. With the field that a long polar wave brings, the highest frequency in any direction is 916 cm⁻¹."]}, "run_times": {"this_calculation": ["Our DFT code, HSE06+D3 DFPT Γ-point phonons with their ground state (12 atoms, 16 k-points): 5.7 min on 16 vCPUs (AMD EPYC).", "Our DFT code, r²SCAN DFPT Γ-point phonons with their ground state (12 atoms, 16 k-points): 2.5 min on 4 vCPUs (Intel Xeon).", "Our DFT code, r²SCAN DFPT Γ-point phonons with their ground state (12 atoms, 4×4×4 k-mesh): 59 s on 16 vCPUs (AMD EPYC).", "Our DFT code, HSE06 single point (12 atoms, 16 k-points): 15 s on 16 vCPUs (Intel Xeon).", "Our DFT code, HSE06 DFPT permittivity and Born charges with their ground state (12 atoms, 16 k-points): 98 s on 16 vCPUs (AMD EPYC).", "Together these used 2.5 vCPU-hours."]}}